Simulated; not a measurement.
{"material": "amorphous Al₀.₉Ti₀.₁O₀.₉₄N₀.₄ on GaSb", "family": "amorphous insulators on silicon, germanium and other cubic channels", "design": {"channel": "GaSb", "host": "Al", "guest": "Ti", "share": 0.1, "nitrogen": 0.3}, "what": "one periodic stack of amorphous Al₀.₉Ti₀.₁O₀.₉₄N₀.₄ and GaSb(001), with two interfaces", "formula": "Al74Ga48Ti8N36O85Sb40", "method": "A stack is periodic, with two abrupt interfaces on GaSb(001), and has no native oxide, interlayer, hydrogen or fixed charge. Both of the channel's faces end in Ga. The insulator has just enough extra anions to take the electrons of the faces' cut bonds. The insulator was melted and quenched between the faces by the learned potential PET-MAD, with every mass set to 25 u, under restraints that keep the channel whole, its back bonds free of anions, the anions apart and the film unpolarised. Then r²SCAN relaxed it for up to about eight steps at one k-point, with the channel's inner planes held, and lined up the two sides by the potentials at their atoms. The insulator's edges are medians over 6 cells of the glass alone, which PET-MAD quenched and r²SCAN relaxed. They are from PBE0 with 1/ε∞ of exact exchange, in one snapshot of PET-MAD's zero-point and 300 K vibrations. The channel's edges are HSE06's at r²SCAN's lattice, with the valence edge raised as spin–orbit coupling raises r²SCAN's. The code is our DFT code, but for the channel's lattice and spin–orbit shift and the glass's ε∞, which are VASP's.", "check_against_measurements": {"summary": "This method failed its check, against internal photoemission from one group on 12 channels and photoemission from seven groups on silicon. Between channels, a change in the insulator's conduction edge over the channel's valence edge was 0.68 eV off (root mean square), where 0.5 was allowed and predicting no change gives 0.70. A change of insulator was 0.69 eV off for electrons, against 0.64, and 0.87 for holes, against 0.92. Without silica, both were about twice as far off as predicting no change. Against internal photoemission, the conduction edges of insulators other than silica lay 0.5 eV too low on silicon, on average, and 0.5 eV too high on germanium. Barriers for holes were 0.7 eV too high on average, and Al₂O₃'s and HfO₂'s on silicon 0.9 to 2.3 eV too high. Nine of the alloy channels weren't compared, SiGe among them. The channel's gap, which the barrier for electrons subtracts, is unchecked, as are the density, the permittivity and the bonds.", "properties": {}}, "caveats": ["The potential feels no long-range field, and it sets where the ions near the interface end up, and so the interface's dipole. Melting eight pairs again in r²SCAN moved their mean barriers by up to 0.7 eV, and the standard errors leave that out.", "A stack has a gap if r²SCAN gives it over 0.3 eV at its one k-point. The others are averaged in, and the mean is unsound if they are the majority.", "By our own rule, a cell is partly crystallised if its cations' strongest Bragg peak is over half a perfect crystal's. Glassy ones have 0.15 to 0.4 of it, and some lie between.", "The hybrid's gaps of these glasses can miss those of real films by about 2 eV either way. Silica's is 9.9 eV against a measured 8.9 (Afanas'ev and Stesmans, 2000)."], "against_photoemission": "This very pair wasn't compared. In the check's Al₂O₃ on GaSb, the insulator's conduction edge over the channel's valence edge is within 0.1 eV of one group's measured value, and the barrier for holes is 1.14 eV above what follows from that group's gap of the insulator. Nitrogen moves the valence edge, and this design may miss by another amount.", "this_stack": {"electron_barrier_ev": 1.813, "hole_barrier_ev": 3.052, "r2scan_gap_at_one_k_point_ev": 0.718}, "mean_of_all_stacks": {"electron_barrier_ev": 2.139, "hole_barrier_ev": 2.726, "percent_with_a_gap": 70.0}, "partly_crystallised": false, "strongest_bragg_peak_of_the_cations": 0.142, "mean_atom_of_the_channel_faces": {"bonds_to_insulator_anions": 2.0, "bonds_to_insulator_cations": 0.312, "bonds_along_the_face": 0.0, "share_with_under_four_bonds": 0.125}, "largest_force_left_ev_angstrom": 0.125, "quench_ps": 13.8, "structure_from_learned_potential": {"lattice_angstrom": [[12.272, 0.0, 0.0], [0.0, 12.272, 0.0], [0.0, 0.0, 33.198]], "sites_fractional": [["Ga", 0.019, 0.0211, 0.4728], ["Ga", 0.2471, 0.1989, 0.4593], ["Ga", 0.9704, 0.4936, 0.4699], ["Ga", 0.2269, 0.8101, 0.464], ["Ga", 0.4844, 0.9328, 0.4777], ["Ga", 0.7773, 0.2911, 0.4513], ["Ga", 0.53, 0.5511, 0.4478], ["Ga", 0.7453, 0.735, 0.4559], ["Sb", 0.1239, 0.3705, 0.4268], ["Sb", 0.3889, 0.0997, 0.4142], ["Sb", 0.1043, 0.8958, 0.4111], ["Sb", 0.3551, 0.6449, 0.4196], ["Sb", 0.6157, 0.3798, 0.4114], ["Sb", 0.8873, 0.1308, 0.4187], ["Sb", 0.621, 0.8773, 0.4173], ["Sb", 0.8815, 0.6194, 0.413], ["Ga", 0.0086, 0.2567, 0.3715], ["Ga", 0.2503, 0.0029, 0.3677], ["Ga", 0.9988, 0.7494, 0.368], ["Ga", 0.246, 0.496, 0.3742], ["Ga", 0.4899, 0.2431, 0.3689], ["Ga", 0.7527, 0.0045, 0.3721], ["Ga", 0.4965, 0.7503, 0.3706], ["Ga", 0.7501, 0.5005, 0.3677], ["Sb", 0.125, 0.125, 0.3235], ["Sb", 0.375, 0.375, 0.3235], ["Sb", 0.125, 0.625, 0.3235], ["Sb", 0.375, 0.875, 0.3235], ["Sb", 0.625, 0.125, 0.3235], ["Sb", 0.875, 0.375, 0.3235], ["Sb", 0.625, 0.625, 0.3235], ["Sb", 0.875, 0.875, 0.3235], ["Ga", 0.0, 0.0, 0.2772], ["Ga", 0.25, 0.25, 0.2772], ["Ga", 0.0, 0.5, 0.2772], ["Ga", 0.25, 0.75, 0.2772], ["Ga", 0.5, 0.0, 0.2772], ["Ga", 0.75, 0.25, 0.2772], ["Ga", 0.5, 0.5, 0.2772], ["Ga", 0.75, 0.75, 0.2772], ["Sb", 0.125, 0.375, 0.231], ["Sb", 0.375, 0.125, 0.231], ["Sb", 0.125, 0.875, 0.231], ["Sb", 0.375, 0.625, 0.231], ["Sb", 0.625, 0.375, 0.231], ["Sb", 0.875, 0.125, 0.231], ["Sb", 0.625, 0.875, 0.231], ["Sb", 0.875, 0.625, 0.231], ["Ga", 0.0, 0.25, 0.1848], ["Ga", 0.25, 0.0, 0.1848], ["Ga", 0.0, 0.75, 0.1848], ["Ga", 0.25, 0.5, 0.1848], ["Ga", 0.5, 0.25, 0.1848], ["Ga", 0.75, 0.0, 0.1848], ["Ga", 0.5, 0.75, 0.1848], ["Ga", 0.75, 0.5, 0.1848], ["Sb", 0.125, 0.125, 0.1386], ["Sb", 0.375, 0.375, 0.1386], ["Sb", 0.125, 0.625, 0.1386], ["Sb", 0.375, 0.875, 0.1386], ["Sb", 0.625, 0.125, 0.1386], ["Sb", 0.875, 0.375, 0.1386], ["Sb", 0.625, 0.625, 0.1386], ["Sb", 0.875, 0.875, 0.1386], ["Ga", 0.0088, 0.9958, 0.0883], ["Ga", 0.2553, 0.2438, 0.0905], ["Ga", 0.9991, 0.5052, 0.0912], ["Ga", 0.255, 0.7476, 0.0916], ["Ga", 0.4995, 0.0008, 0.0898], ["Ga", 0.7578, 0.2425, 0.0947], ["Ga", 0.5041, 0.4966, 0.091], ["Ga", 0.7504, 0.751, 0.0936], ["Sb", 0.1301, 0.3785, 0.0454], ["Sb", 0.3694, 0.1151, 0.0402], ["Sb", 0.1351, 0.863, 0.0418], ["Sb", 0.391, 0.6354, 0.0428], ["Sb", 0.6295, 0.357, 0.0503], ["Sb", 0.8829, 0.1357, 0.0421], ["Sb", 0.6377, 0.8788, 0.0463], ["Sb", 0.8761, 0.6374, 0.0465], ["Ga", 0.9674, 0.3064, 0.9974], ["Ga", 0.2808, 0.9521, 0.9876], ["Ga", 0.0129, 0.7326, 0.9919], ["Ga", 0.2636, 0.5016, 0.0025], ["Ga", 0.528, 0.2123, 0.9992], ["Ga", 0.7455, 0.0206, 0.9974], ["Ga", 0.5107, 0.776, 0.9931], ["Ga", 0.7621, 0.4865, 0.0102], ["O", 0.6104, 0.3308, 0.6364], ["N", 0.2645, 0.2806, 0.7333], ["Al", 0.1628, 0.9343, 0.8462], ["O", 0.2672, 0.6494, 0.8919], ["Al", 0.2705, 0.5235, 0.5496], ["Al", 0.6449, 0.9895, 0.7007], ["N", 0.9833, 0.5769, 0.5201], ["N", 0.6762, 0.5088, 0.9634], ["O", 0.7565, 0.3328, 0.823], ["Al", 0.5264, 0.1893, 0.9081], ["O", 0.9312, 0.8027, 0.6576], ["O", 0.5939, 0.6267, 0.8015], ["O", 0.895, 0.5183, 0.9064], ["Al", 0.1604, 0.5739, 0.7341], ["Al", 0.5208, 0.4822, 0.726], ["Al", 0.9008, 0.7911, 0.6053], ["O", 0.6298, 0.6286, 0.4769], ["Al", 0.5803, 0.4048, 0.9391], ["Al", 0.5744, 0.1587, 0.833], ["O", 0.7228, 0.2518, 0.5016], ["Al", 0.2887, 0.9986, 0.7241], ["N", 0.9947, 0.3979, 0.8356], ["O", 0.4476, 0.4754, 0.6768], ["O", 0.8752, 0.2547, 0.8902], ["Al", 0.0765, 0.8966, 0.5482], ["O", 0.1756, 0.0675, 0.7498], ["O", 0.0611, 0.1564, 0.8758], ["O", 0.3786, 0.0437, 0.551], ["Al", 0.0072, 0.2979, 0.8836], ["O", 0.605, 0.0773, 0.9797], ["N", 0.1685, 0.4232, 0.5277], ["O", 0.9059, 0.1789, 0.8014], ["Al", 0.091, 0.4984, 0.8117], ["Al", 0.3422, 0.9424, 0.5908], ["N", 0.0713, 0.3709, 0.9259], ["O", 0.6641, 0.4984, 0.7011], ["Al", 0.3858, 0.7628, 0.5256], ["O", 0.6276, 0.094, 0.6162], ["Ti", 0.706, 0.6618, 0.8375], ["Al", 0.3672, 0.7202, 0.7402], ["Al", 0.9837, 0.6816, 0.6828], ["O", 0.0205, 0.783, 0.5746], ["O", 0.9956, 0.8609, 0.9591], ["O", 0.3579, 0.6892, 0.792], ["Al", 0.8797, 0.9102, 0.6905], ["Al", 0.7479, 0.2805, 0.8713], ["O", 0.7033, 0.6764, 0.6456], ["Ti", 0.8955, 0.6819, 0.7751], ["Al", 0.6549, 0.1312, 0.5169], ["Al", 0.367, 0.5945, 0.6669], ["O", 0.198, 0.7962, 0.8308], ["Al", 0.7172, 0.4037, 0.663], ["O", 0.8198, 0.9025, 0.5867], ["O", 0.1378, 0.7903, 0.5115], ["Al", 0.8232, 0.9129, 0.5315], ["Ti", 0.8197, 0.092, 0.761], ["Al", 0.1764, 0.8138, 0.6938], ["O", 0.5221, 0.801, 0.5108], ["O", 0.8407, 0.6747, 0.585], ["Al", 0.2935, 0.2208, 0.6832], ["Al", 0.7199, 0.6017, 0.5981], ["Al", 0.7437, 0.0469, 0.904], ["N", 0.8446, 0.326, 0.6637], ["O", 0.3007, 0.4158, 0.8759], ["O", 0.2195, 0.788, 0.9524], ["O", 0.865, 0.0043, 0.8775], ["Al", 0.2006, 0.6469, 0.9398], ["O", 0.2916, 0.6164, 0.7146], ["O", 0.6797, 0.7376, 0.7152], ["O", 0.2803, 0.2714, 0.8091], ["Al", 0.1697, 0.087, 0.6146], ["Al", 0.7028, 0.9605, 0.6141], ["O", 0.3334, 0.2325, 0.5094], ["O", 0.2243, 0.2088, 0.5849], ["Al", 0.4152, 0.8567, 0.6706], ["Al", 0.5062, 0.7523, 0.6025], ["O", 0.8442, 0.4075, 0.4782], ["Al", 0.5336, 0.8639, 0.8342], ["N", 0.2276, 0.0864, 0.6734], ["Al", 0.1231, 0.4716, 0.6481], ["Al", 0.9976, 0.4908, 0.9459], ["O", 0.4279, 0.9061, 0.9757], ["O", 0.6453, 0.8026, 0.8561], ["N", 0.5788, 0.7452, 0.945], ["O", 0.8632, 0.9726, 0.7974], ["O", 0.5734, 0.1142, 0.6934], ["N", 0.0565, 0.8673, 0.8831], ["Al", 0.8886, 0.2698, 0.71], ["O", 0.5442, 0.8882, 0.6941], ["Al", 0.1226, 0.8781, 0.933], ["Al", 0.2469, 0.3065, 0.5434], ["N", 0.0233, 0.4331, 0.609], ["Al", 0.7885, 0.4518, 0.9322], ["N", 0.4526, 0.2052, 0.8591], ["Al", 0.6411, 0.7995, 0.6663], ["Al", 0.0378, 0.4441, 0.5534], ["Al", 0.2174, 0.3789, 0.9204], ["O", 0.3325, 0.3965, 0.5758], ["O", 0.7558, 0.2987, 0.5785], ["Al", 0.8869, 0.3274, 0.8033], ["Ti", 0.8842, 0.3767, 0.6109], ["N", 0.3136, 0.8485, 0.715], ["O", 0.0301, 0.2283, 0.7079], ["N", 0.9199, 0.039, 0.7242], ["Al", 0.4021, 0.0543, 0.8651], ["N", 0.8821, 0.4189, 0.9766], ["Al", 0.5283, 0.982, 0.949], ["O", 0.7619, 0.2116, 0.7312], ["O", 0.0599, 0.6059, 0.8494], ["N", 0.965, 0.9538, 0.518], ["O", 0.0405, 0.0733, 0.6393], ["N", 0.4396, 0.4541, 0.7716], ["O", 0.4961, 0.5121, 0.9209], ["N", 0.4474, 0.7157, 0.651], ["O", 0.8823, 0.8351, 0.7376], ["Al", 0.4452, 0.1525, 0.5287], ["O", 0.5527, 0.3297, 0.7147], ["N", 0.407, 0.9775, 0.6373], ["O", 0.3573, 0.6222, 0.5264], ["O", 0.0197, 0.5671, 0.7712], ["O", 0.7256, 0.0151, 0.5272], ["Al", 0.7922, 0.3697, 0.5312], ["O", 0.9925, 0.7822, 0.7984], ["O", 0.3921, 0.811, 0.5753], ["O", 0.8148, 0.7952, 0.9092], ["Al", 0.3115, 0.3822, 0.7721], ["O", 0.2002, 0.7964, 0.6426], ["O", 0.2058, 0.4881, 0.78], ["Al", 0.2586, 0.0078, 0.5226], ["O", 0.5299, 0.0801, 0.4936], ["Ti", 0.0785, 0.0794, 0.6925], ["N", 0.0673, 0.6153, 0.9616], ["N", 0.5143, 0.28, 0.9499], ["O", 0.2533, 0.2384, 0.9051], ["Al", 0.0626, 0.7522, 0.8453], ["O", 0.598, 0.6636, 0.5724], ["N", 0.2068, 0.3342, 0.6567], ["Al", 0.4913, 0.0966, 0.6465], ["O", 0.7552, 0.5183, 0.5445], ["Ti", 0.3286, 0.7232, 0.847], ["O", 0.5846, 0.1629, 0.7811], ["N", 0.8782, 0.6109, 0.7145], ["Al", 0.4932, 0.341, 0.6663], ["Al", 0.956, 0.4901, 0.7304], ["Al", 0.1702, 0.6732, 0.6208], ["Al", 0.6017, 0.7284, 0.7601], ["Al", 0.2781, 0.1629, 0.7701], ["O", 0.7425, 0.7565, 0.7869], ["O", 0.1867, 0.0097, 0.9424], ["Al", 0.2979, 0.3071, 0.6163], ["Ti", 0.9592, 0.0745, 0.8403], ["O", 0.422, 0.5932, 0.852], ["N", 0.7743, 0.7608, 0.5126], ["N", 0.6625, 0.1569, 0.8791], ["Al", 0.7394, 0.6205, 0.6934], ["O", 0.25, 0.5588, 0.6376], ["O", 0.8183, 0.009, 0.9487], ["N", 0.2746, 0.5037, 0.9473], ["Al", 0.4558, 0.5748, 0.8008], ["O", 0.5338, 0.8502, 0.7809], ["O", 0.5613, 0.2045, 0.5532], ["O", 0.1701, 0.0824, 0.4884], ["O", 0.1765, 0.6269, 0.5698], ["O", 0.4541, 0.0616, 0.9156], ["O", 0.4962, 0.6482, 0.7359], ["Al", 0.1886, 0.1092, 0.9002], ["N", 0.6851, 0.9944, 0.7536], ["Al", 0.7746, 0.8846, 0.7701], ["O", 0.6058, 0.853, 0.614], ["Al", 0.6418, 0.234, 0.5974], ["N", 0.3912, 0.0651, 0.7556], ["Al", 0.6028, 0.6079, 0.9316], ["O", 0.0803, 0.9177, 0.7093], ["O", 0.7707, 0.4888, 0.6248], ["O", 0.0505, 0.6213, 0.6425], ["O", 0.6919, 0.3767, 0.9044], ["O", 0.9019, 0.3695, 0.7511], ["Al", 0.3668, 0.5329, 0.8975], ["N", 0.8443, 0.6034, 0.8202], ["N", 0.3326, 0.8886, 0.4945], ["O", 0.9267, 0.3553, 0.5488], ["N", 0.2603, 0.0342, 0.8607], ["N", 0.4098, 0.2318, 0.6463], ["Al", 0.6284, 0.7099, 0.5224], ["Al", 0.8454, 0.6292, 0.5341], ["N", 0.7459, 0.9314, 0.6669], ["Al", 0.6132, 0.2116, 0.7324], ["O", 0.5182, 0.0111, 0.8308], ["Ti", 0.0057, 0.936, 0.7648], ["Al", 0.6753, 0.8097, 0.91], ["Al", 0.3281, 0.2811, 0.859], ["N", 0.1907, 0.9735, 0.5723], ["N", 0.0615, 0.9965, 0.8119], ["O", 0.6359, 0.9487, 0.9147], ["O", 0.414, 0.8348, 0.8598], ["N", 0.0856, 0.4682, 0.7045], ["Al", 0.931, 0.5306, 0.8562], ["O", 0.0987, 0.7045, 0.7161], ["Al", 0.5241, 0.013, 0.7727], ["Al", 0.9093, 0.8967, 0.9159], ["O", 0.6798, 0.6082, 0.886], ["Al", 0.1382, 0.3285, 0.706], ["Al", 0.0766, 0.6831, 0.5386]]}, "structure_after_r2scan": {"lattice_angstrom": [[12.272, 0.0, 0.0], [0.0, 12.272, 0.0], [0.0, 0.0, 33.198]], "sites_fractional": [["Ga", 0.0179, 0.0173, 0.4744], ["Ga", 0.2465, 0.1938, 0.4608], ["Ga", 0.9699, 0.487, 0.4707], ["Ga", 0.2299, 0.8032, 0.4645], ["Ga", 0.486, 0.9264, 0.479], ["Ga", 0.7746, 0.2889, 0.4523], ["Ga", 0.5277, 0.5474, 0.4499], ["Ga", 0.7463, 0.7286, 0.4574], ["Sb", 0.1237, 0.3654, 0.4283], ["Sb", 0.3882, 0.0987, 0.4144], ["Sb", 0.1056, 0.8933, 0.4126], ["Sb", 0.3544, 0.642, 0.4203], ["Sb", 0.615, 0.3793, 0.4119], ["Sb", 0.8868, 0.1297, 0.4205], ["Sb", 0.6226, 0.8712, 0.419], ["Sb", 0.8824, 0.6163, 0.4139], ["Ga", 0.0079, 0.2548, 0.3719], ["Ga", 0.2489, 0.0014, 0.3679], ["Ga", 0.9989, 0.7493, 0.3686], ["Ga", 0.2447, 0.4934, 0.3743], ["Ga", 0.4896, 0.2429, 0.3689], ["Ga", 0.7519, 0.0032, 0.373], ["Ga", 0.4963, 0.7493, 0.3708], ["Ga", 0.7493, 0.5003, 0.3678], ["Sb", 0.125, 0.125, 0.3235], ["Sb", 0.375, 0.375, 0.3235], ["Sb", 0.125, 0.625, 0.3235], ["Sb", 0.375, 0.875, 0.3235], ["Sb", 0.625, 0.125, 0.3235], ["Sb", 0.875, 0.375, 0.3235], ["Sb", 0.625, 0.625, 0.3235], ["Sb", 0.875, 0.875, 0.3235], ["Ga", 0.0, 0.0, 0.2772], ["Ga", 0.25, 0.25, 0.2772], ["Ga", 0.0, 0.5, 0.2772], ["Ga", 0.25, 0.75, 0.2772], ["Ga", 0.5, 0.0, 0.2772], ["Ga", 0.75, 0.25, 0.2772], ["Ga", 0.5, 0.5, 0.2772], ["Ga", 0.75, 0.75, 0.2772], ["Sb", 0.125, 0.375, 0.231], ["Sb", 0.375, 0.125, 0.231], ["Sb", 0.125, 0.875, 0.231], ["Sb", 0.375, 0.625, 0.231], ["Sb", 0.625, 0.375, 0.231], ["Sb", 0.875, 0.125, 0.231], ["Sb", 0.625, 0.875, 0.231], ["Sb", 0.875, 0.625, 0.231], ["Ga", 0.0, 0.25, 0.1848], ["Ga", 0.25, 0.0, 0.1848], ["Ga", 0.0, 0.75, 0.1848], ["Ga", 0.25, 0.5, 0.1848], ["Ga", 0.5, 0.25, 0.1848], ["Ga", 0.75, 0.0, 0.1848], ["Ga", 0.5, 0.75, 0.1848], ["Ga", 0.75, 0.5, 0.1848], ["Sb", 0.125, 0.125, 0.1386], ["Sb", 0.375, 0.375, 0.1386], ["Sb", 0.125, 0.625, 0.1386], ["Sb", 0.375, 0.875, 0.1386], ["Sb", 0.625, 0.125, 0.1386], ["Sb", 0.875, 0.375, 0.1386], ["Sb", 0.625, 0.625, 0.1386], ["Sb", 0.875, 0.875, 0.1386], ["Ga", 0.0052, 0.9984, 0.0882], ["Ga", 0.2549, 0.2425, 0.0906], ["Ga", 0.9978, 0.505, 0.0913], ["Ga", 0.2544, 0.7469, 0.0921], ["Ga", 0.4977, 0.0015, 0.0906], ["Ga", 0.7619, 0.2394, 0.0936], ["Ga", 0.5054, 0.494, 0.0919], ["Ga", 0.7497, 0.7518, 0.0939], ["Sb", 0.1279, 0.3749, 0.0459], ["Sb", 0.3633, 0.1087, 0.0408], ["Sb", 0.127, 0.8582, 0.0435], ["Sb", 0.3918, 0.6325, 0.044], ["Sb", 0.6264, 0.3524, 0.051], ["Sb", 0.8888, 0.1376, 0.0388], ["Sb", 0.6337, 0.8788, 0.0472], ["Sb", 0.8679, 0.6313, 0.0465], ["Ga", 0.9849, 0.3067, 0.9896], ["Ga", 0.2713, 0.9381, 0.9885], ["Ga", 0.0005, 0.7308, 0.9937], ["Ga", 0.2649, 0.496, 0.0053], ["Ga", 0.5211, 0.2096, 0.0014], ["Ga", 0.7407, 0.021, 0.9992], ["Ga", 0.5067, 0.7704, 0.9954], ["Ga", 0.7591, 0.4761, 0.0096], ["O", 0.6087, 0.321, 0.6384], ["N", 0.2613, 0.2736, 0.7348], ["Al", 0.1561, 0.9269, 0.8477], ["O", 0.2607, 0.6477, 0.8955], ["Al", 0.2698, 0.5154, 0.5507], ["Al", 0.6403, 0.9792, 0.7025], ["N", 0.9833, 0.5688, 0.5217], ["N", 0.6745, 0.49, 0.9625], ["O", 0.7555, 0.3188, 0.8242], ["Al", 0.5156, 0.1844, 0.9105], ["O", 0.9284, 0.7925, 0.6594], ["O", 0.5823, 0.6218, 0.8042], ["O", 0.8834, 0.5119, 0.9079], ["Al", 0.1569, 0.5642, 0.7358], ["Al", 0.5163, 0.4704, 0.7281], ["Al", 0.9003, 0.783, 0.6064], ["O", 0.63, 0.6232, 0.4783], ["Al", 0.5675, 0.3991, 0.9398], ["Al", 0.5617, 0.1508, 0.835], ["O", 0.7209, 0.2478, 0.5028], ["Al", 0.2867, 0.9925, 0.7241], ["N", 0.9875, 0.3886, 0.8393], ["O", 0.4441, 0.4662, 0.6789], ["O", 0.8515, 0.29, 0.9027], ["Al", 0.0771, 0.8886, 0.5491], ["O", 0.1731, 0.0633, 0.7491], ["O", 0.037, 0.1517, 0.8798], ["O", 0.3792, 0.0365, 0.5523], ["Al", 0.9908, 0.295, 0.8887], ["O", 0.5979, 0.0751, 0.9811], ["N", 0.1683, 0.4151, 0.5291], ["O", 0.902, 0.167, 0.8044], ["Al", 0.0836, 0.4901, 0.8145], ["Al", 0.3425, 0.9351, 0.5915], ["N", 0.0587, 0.3616, 0.9332], ["O", 0.6605, 0.4872, 0.7029], ["Al", 0.3863, 0.7559, 0.5264], ["O", 0.6257, 0.0846, 0.618], ["Ti", 0.6957, 0.6569, 0.8392], ["Al", 0.3614, 0.7125, 0.7417], ["Al", 0.9795, 0.6706, 0.6843], ["O", 0.0202, 0.7753, 0.5757], ["O", 0.9837, 0.8601, 0.961], ["O", 0.3482, 0.6818, 0.7934], ["Al", 0.874, 0.8989, 0.6919], ["Al", 0.7325, 0.2766, 0.8726], ["O", 0.6998, 0.6665, 0.6473], ["Ti", 0.8879, 0.67, 0.7768], ["Al", 0.6555, 0.1257, 0.5181], ["Al", 0.3646, 0.586, 0.6684], ["O", 0.1882, 0.7885, 0.8335], ["Al", 0.7154, 0.3944, 0.6642], ["O", 0.8188, 0.8947, 0.5885], ["O", 0.1398, 0.7828, 0.5126], ["Al", 0.8238, 0.9072, 0.5329], ["Ti", 0.816, 0.0812, 0.7626], ["Al", 0.1716, 0.8034, 0.6959], ["O", 0.5233, 0.7954, 0.5126], ["O", 0.8401, 0.6661, 0.5868], ["Al", 0.2902, 0.2125, 0.6846], ["Al", 0.7194, 0.5923, 0.5994], ["Al", 0.7287, 0.0367, 0.9053], ["N", 0.8429, 0.317, 0.6653], ["O", 0.2878, 0.4098, 0.8791], ["O", 0.2105, 0.79, 0.9551], ["O", 0.8513, 0.9999, 0.8784], ["Al", 0.1929, 0.6466, 0.943], ["O", 0.2868, 0.6082, 0.716], ["O", 0.6729, 0.7263, 0.717], ["O", 0.2716, 0.2638, 0.811], ["Al", 0.1697, 0.0771, 0.6163], ["Al", 0.7008, 0.9503, 0.6158], ["O", 0.3341, 0.2258, 0.5111], ["O", 0.2221, 0.2008, 0.5867], ["Al", 0.411, 0.8478, 0.6718], ["Al", 0.5046, 0.7425, 0.6035], ["O", 0.8435, 0.4025, 0.4798], ["Al", 0.5238, 0.858, 0.8359], ["N", 0.2257, 0.0775, 0.6745], ["Al", 0.1206, 0.4618, 0.65], ["Al", 0.9828, 0.4951, 0.9482], ["O", 0.4202, 0.8976, 0.9776], ["O", 0.637, 0.7998, 0.8576], ["N", 0.5784, 0.7344, 0.9489], ["O", 0.8575, 0.9612, 0.7995], ["O", 0.5698, 0.1042, 0.6954], ["N", 0.0455, 0.866, 0.8843], ["Al", 0.8857, 0.2588, 0.7113], ["O", 0.5397, 0.8781, 0.6958], ["Al", 0.11, 0.8765, 0.9349], ["Al", 0.246, 0.2985, 0.5451], ["N", 0.0222, 0.4232, 0.6102], ["Al", 0.7862, 0.4176, 0.9308], ["N", 0.4408, 0.1987, 0.8617], ["Al", 0.6354, 0.7886, 0.6677], ["Al", 0.0374, 0.4367, 0.5543], ["Al", 0.2062, 0.374, 0.924], ["O", 0.3304, 0.3892, 0.578], ["O", 0.7546, 0.2901, 0.5799], ["Al", 0.8849, 0.3159, 0.8049], ["Ti", 0.8846, 0.3667, 0.6121], ["N", 0.3089, 0.8407, 0.7163], ["O", 0.0271, 0.2179, 0.7098], ["N", 0.9141, 0.0269, 0.7259], ["Al", 0.3899, 0.0492, 0.8681], ["N", 0.8786, 0.4134, 0.9788], ["Al", 0.5189, 0.9779, 0.9519], ["O", 0.7587, 0.2005, 0.7331], ["O", 0.0505, 0.5982, 0.8517], ["N", 0.9658, 0.9473, 0.5195], ["O", 0.0419, 0.0624, 0.6421], ["N", 0.4346, 0.4441, 0.7737], ["O", 0.4849, 0.511, 0.9245], ["N", 0.4453, 0.707, 0.6523], ["O", 0.8741, 0.8239, 0.7394], ["Al", 0.4456, 0.1453, 0.53], ["O", 0.5477, 0.3189, 0.7168], ["N", 0.4032, 0.9693, 0.6389], ["O", 0.3562, 0.6151, 0.5277], ["O", 0.0094, 0.5549, 0.7741], ["O", 0.727, 0.01, 0.5285], ["Al", 0.7907, 0.3629, 0.5326], ["O", 0.9845, 0.7717, 0.8003], ["O", 0.3918, 0.8036, 0.5764], ["O", 0.8056, 0.7921, 0.9108], ["Al", 0.3056, 0.3741, 0.774], ["O", 0.1935, 0.7857, 0.6449], ["O", 0.1987, 0.4804, 0.7825], ["Al", 0.2593, 0.001, 0.5234], ["O", 0.5308, 0.0735, 0.4951], ["Ti", 0.0772, 0.0685, 0.6957], ["N", 0.0568, 0.6175, 0.9618], ["N", 0.5005, 0.2756, 0.9521], ["O", 0.2367, 0.2334, 0.9073], ["Al", 0.0524, 0.7455, 0.8479], ["O", 0.5972, 0.6549, 0.5737], ["N", 0.2034, 0.3248, 0.6585], ["Al", 0.4887, 0.088, 0.6479], ["O", 0.7547, 0.5107, 0.5465], ["Ti", 0.3194, 0.7147, 0.8489], ["O", 0.5792, 0.1542, 0.7834], ["N", 0.8734, 0.6, 0.7161], ["Al", 0.4908, 0.332, 0.6679], ["Al", 0.9513, 0.479, 0.732], ["Al", 0.1665, 0.6627, 0.6225], ["Al", 0.594, 0.7208, 0.7618], ["Al", 0.2738, 0.1559, 0.7712], ["O", 0.7346, 0.7471, 0.7887], ["O", 0.1719, 0.0081, 0.9447], ["Al", 0.2951, 0.2991, 0.618], ["Ti", 0.951, 0.056, 0.8407], ["O", 0.4076, 0.5825, 0.8533], ["N", 0.7751, 0.754, 0.5145], ["N", 0.6529, 0.1498, 0.8807], ["Al", 0.7341, 0.6103, 0.6951], ["O", 0.2469, 0.5493, 0.6399], ["O", 0.8083, 0.0055, 0.9493], ["N", 0.263, 0.5, 0.9497], ["Al", 0.4458, 0.5666, 0.8023], ["O", 0.5271, 0.8443, 0.7827], ["O", 0.5611, 0.1973, 0.5549], ["O", 0.1707, 0.077, 0.4899], ["O", 0.1751, 0.6177, 0.5715], ["O", 0.4437, 0.0559, 0.9182], ["O", 0.489, 0.6402, 0.738], ["Al", 0.1717, 0.1048, 0.9026], ["N", 0.6808, 0.986, 0.7556], ["Al", 0.7676, 0.8744, 0.7721], ["O", 0.6026, 0.8439, 0.6157], ["Al", 0.6414, 0.2249, 0.5991], ["N", 0.3857, 0.0573, 0.7574], ["Al", 0.6013, 0.5973, 0.9347], ["O", 0.0758, 0.9061, 0.7127], ["O", 0.7694, 0.4796, 0.6266], ["O", 0.0475, 0.6099, 0.6445], ["O", 0.6654, 0.3737, 0.901], ["O", 0.9005, 0.3569, 0.7531], ["Al", 0.3559, 0.528, 0.9006], ["N", 0.8339, 0.5952, 0.8218], ["N", 0.3342, 0.8827, 0.4955], ["O", 0.9253, 0.3486, 0.5505], ["N", 0.2472, 0.0312, 0.8634], ["N", 0.4069, 0.223, 0.6477], ["Al", 0.6289, 0.7038, 0.5239], ["Al", 0.8453, 0.6216, 0.5356], ["N", 0.7409, 0.9202, 0.6688], ["Al", 0.6092, 0.2013, 0.7343], ["O", 0.5069, 0.0048, 0.8331], ["Ti", 0.9983, 0.9178, 0.7663], ["Al", 0.6658, 0.8007, 0.9117], ["Al", 0.3149, 0.2746, 0.8616], ["N", 0.1916, 0.9653, 0.5736], ["N", 0.0572, 0.9846, 0.8112], ["O", 0.6236, 0.9399, 0.9174], ["O", 0.4045, 0.8268, 0.8613], ["N", 0.082, 0.4588, 0.7065], ["Al", 0.9199, 0.5235, 0.858], ["O", 0.0932, 0.6938, 0.7186], ["Al", 0.5177, 0.005, 0.7744], ["Al", 0.8969, 0.8952, 0.9185], ["O", 0.6692, 0.6084, 0.8875], ["Al", 0.1343, 0.3189, 0.7077], ["Al", 0.0774, 0.6754, 0.5395]]}, "definitions": "The barrier for holes is the channel's valence edge less the insulator's, and that for electrons is the insulator's conduction edge less the channel's. By our own rule, the glass's valence edge passes over one filled level for every 20 anions, which in oxides usually puts it 0.2 to 0.7 eV under the highest, and with nitrogen can put it further. Its conduction edge passes over up to as many empty levels that are spread over fewer than ten atoms.", "run_times": ["r²SCAN and HSE06 on the channel's crystal in our DFT code (8 atoms): 64 s on 16 vCPUs (AMD EPYC).", "melt, quench and vibrations of the glass with PET-MAD, 6 runs (122 atoms): 1,543 to 2,869 s each on 4 vCPUs (AMD EPYC, Intel Xeon).", "r²SCAN relaxation of the glass in our DFT code, 6 runs (122 atoms): 136 to 544 s each on 16 vCPUs (AMD EPYC).", "levels of the glass in our DFT code, once with HSE06 and twice with dielectric-dependent PBE0, 6 runs (122 atoms): 207 to 402 s each on 16 vCPUs (AMD EPYC, Intel Xeon).", "melt and quench of the insulator on the channel with PET-MAD, 10 runs (291 atoms): 600 to 1,730 s each on 16 vCPUs (AMD EPYC, Intel Xeon).", "r²SCAN relaxation of the stack in our DFT code, 10 runs (291 atoms): 300 to 833 s each on 16 vCPUs (AMD EPYC, Intel Xeon)."]}